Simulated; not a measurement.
{"formula": "La3IrIn", "space_group": "Cm", "property": "relaxed structure and formation energy", "method": {"name": "r²SCAN", "program": "our DFT code", "known_error": "On alloys and other crystals with few anions or none in our tests, it missed measured formation enthalpies by 0.05 eV per atom and volumes by 1.5% on average. Its competing phases and elements may have used any of our builds. Put on one zero, their energies agreed within 0.13 meV per atom in nine of ten, but about one magnetic run in fifty ended in another state."}, "notes": ["The values with spin–orbit coupling rest on a further run, with no atom moved and the spins started along c. All the others leave it out. In our tests on six compounds, our DFT code and VASP differed by 0.01 eV per atom on average in the coupling's effect on the formation energy.", "The hull is built from a list of measured and predicted phases of these elements, in the same method. Most of those were relaxed by a learned potential and then loosely by DFT, which in a few left the potential's cell as it was.", "In our tests the cohesive energies of 22 transition metals missed by 0.4 eV per atom on average, and a compound carries its elements' errors in proportion.", "The states at the Fermi level are averaged over about 0.1 eV.", "A label such as La1 counts that element's sites, in the structure's order.", "The formation energy is relative to double hcp La, fcc Ir and tetragonal In."], "caution": "Some of these results are doubtful; see the notes after them.", "structure": {"cell": {"a": 17.122, "b": 3.964, "c": 9.023, "beta": 101.35}, "sites": [["La", "2a", 0, 0, 0], ["La", "2a", 0.0945, 0, 0.5026], ["La", "2a", 0.1996, 0, 0.1642], ["La", "2a", 0.299, 0, 0.8578], ["La", "2a", 0.4202, 0, 0.2849], ["La", "2a", 0.8011, 0, 0.5096], ["Ir", "2a", 0.5843, 0, 0.2421], ["Ir", "2a", 0.835, 0, 0.0916], ["In", "2a", 0.4591, 0, 0.6702], ["In", "2a", 0.6337, 0, 0.8303]], "relaxed_in": "r²SCAN", "before_relaxation": {"source": "a calculated one from the Alexandria database", "space_group": "Cm", "cell": {"a": 17.151, "b": 3.949, "c": 9.017, "beta": 101.67}, "sites": [["La", "2a", 0, 0, 0], ["La", "2a", 0.0969, 0, 0.5006], ["La", "2a", 0.2029, 0, 0.1619], ["La", "2a", 0.3016, 0, 0.8496], ["La", "2a", 0.422, 0, 0.2871], ["La", "2a", 0.8016, 0, 0.5017], ["Ir", "2a", 0.5857, 0, 0.2406], ["Ir", "2a", 0.8344, 0, 0.0892], ["In", "2a", 0.4605, 0, 0.6697], ["In", "2a", 0.6362, 0, 0.8333]]}}, "values": {"formation_energy_eV_per_atom": -0.628, "energy_above_hull_meV_per_atom": 53, "cohesive_energy_eV_per_atom": 4.89, "band_gap_eV": 0.0, "states_at_fermi_level_per_eV_per_atom": 0.74, "unenhanced_sommerfeld_coefficient_mJ_per_K2_per_mol_of_atoms": 1.74, "density_g_per_cm3": 8.01, "volume_Å3_per_atom": 30.02, "magnetic_order": "antiferromagnetic", "kind_of_order_is_decided_in_this_method": true, "net_moment_μB_per_formula_unit": 0.0, "formation_energy_with_spin_orbit_eV_per_atom": -0.617, "band_gap_with_spin_orbit_eV": 0.0, "states_at_fermi_level_with_spin_orbit_per_eV_per_atom": 0.74, "dimensions_of_bonding": 3, "is_polar": true, "nearest_neighbours_Å": {"La–Ir": 2.85, "In–In": 3.05, "La–In": 3.41}, "neighbours": {"La1": "3 Ir (2 at 3.09 and 1 at 3.10 Å), 7 La (1 at 3.45, 2 at 3.71 and 4 at 3.96 Å) and 4 In (2 at 3.53 and 2 at 3.59 Å)", "La2": "2 Ir at 3.05 Å (81° apart), 4 In (2 at 3.51 and 2 at 3.60 Å) and 7 La at 3.79 to 4.04 Å", "La3": "4 Ir (2 at 2.98 and 2 at 3.21 Å), 8 La at 3.45 to 3.96 Å and 2 In at 3.60 Å", "La4": "2 Ir at 2.87 Å (87° apart), 3 In (2 at 3.42 and 1 at 3.49 Å) and 8 La at 3.52 to 4.00 Å", "La5": "3 Ir (2 at 2.85 and 1 at 2.91 Å), 1 In at 3.41 Å and 10 La at 3.71 to 4.00 Å", "La6": "2 In at 3.44 Å, 10 La at 3.72 to 4.04 Å and 2 Ir at 3.93 and 4.01 Å", "Ir1": "8 La (7 at 2.91 to 3.09 and 1 at 4.01 Å), 2 Ir at 3.96 Å and 1 In at 3.97 Å", "Ir2": "8 La (7 at 2.85 to 3.21 and 1 at 3.93 Å) and 1 In at 3.77 Å", "In1 and In2": "1 In at 3.05 Å and 8 La at 3.41 to 3.60 Å"}, "lowest_mixture_of_other_formulas": [{"formula": "La5Ir2In", "space_group": "I4/mcm", "share_of_atoms": 0.8, "formation_energy_eV_per_atom": -0.686, "structure_is_by_analogy": true}, {"formula": "LaIn", "space_group": "I4/mmm", "share_of_atoms": 0.2, "formation_energy_eV_per_atom": -0.66, "structure_is_from": "our own calculations"}], "energy_above_that_mixture_meV_per_atom": 53}, "notes_on_the_results": {"notes": ["DFT reaches this structure both by itself and after a learned potential has taken the relaxation's first steps. No distortion of lower symmetry was looked for, except any that an order of spins or orbitals brings, so the crystal may be unstable against one.", "Another structure of this formula, one from OQMD in space group Cmmm, lies 43 meV per atom below the crystal. That structure has a formation energy of −0.671 eV per atom and 30.8 Å³ per atom, and is listed with 10 atoms in its primitive cell. On its own mesh of k-points, that structure's gap is zero in r²SCAN.", "Only some starts reach its moments, and DFT often gives such a metal moments that the real one lacks, so this one's may not be real."]}, "run_times": {"relaxation_and_ground_state": ["The learned potential PET-MAD, first guess at the structure, which DFT may not use (10 atoms): 10 s on 4 vCPUs (AMD EPYC).", "Our DFT code, r²SCAN single point, 6 runs (10 atoms): from 32 s (120 k-points, light settings) to 2.8 min (36 k-points, spin-polarised) on 4 vCPUs (Intel Xeon), summing to 7.2 min.", "Our DFT code, r²SCAN single point, 9 runs: from 38 s (10 atoms, 360 k-points) to 10 min (20 atoms, 72 k-points, spin-polarised, light settings) on 16 vCPUs (Intel Xeon), summing to 32 min.", "Our DFT code, r²SCAN relaxation, 3 runs: from 14 s (10 atoms, 60 k-points, 4 steps) to 7.8 min (20 atoms, 72 k-points, spin-polarised, 7 steps) on 16 vCPUs (Intel Xeon), summing to 8.9 min.", "Our DFT code, r²SCAN single point with band energies (20 atoms, 168 k-points, bands at 129 k-points, spin-polarised): 6.0 min on 16 vCPUs (Intel Xeon).", "Our DFT code, r²SCAN single point with density of states (20 atoms, 42 k-points, 336-point k-mesh for the density of states, spin-polarised): 72 s on 16 vCPUs (AMD EPYC).", "Our DFT code, r²SCAN+SOC single point with density of states (20 atoms, 42 k-points, 336-point k-mesh for the density of states): 6.9 min on 16 vCPUs (Intel Xeon).", "Together these used 15 vCPU-hours."]}}